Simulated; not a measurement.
{"formula": "La3Pt7Cu2", "space_group": "R-3m", "property": "relaxed structure and formation energy", "method": {"name": "r²SCAN", "program": "our DFT code", "known_error": "On alloys and other crystals with few anions or none in our tests, it missed measured formation enthalpies by 0.05 eV per atom and volumes by 1.5% on average. Its competing phases and elements may have used any of our builds. Put on one zero, their energies agreed within 0.13 meV per atom in nine of ten, but about one magnetic run in fifty ended in another state."}, "notes": ["A learned potential took the relaxation's first steps, and DFT finished it. No distortion of lower symmetry was looked for, except any that an order of spins or orbitals brings, so the crystal may be unstable against one.", "The values with spin–orbit coupling rest on a further run, with no atom moved. All the others leave it out. In our tests on six compounds, our DFT code and VASP differed by 0.01 eV per atom on average in the coupling's effect on the formation energy.", "The hull is built from a list of measured and predicted phases of these elements, in the same method. Most of those were relaxed by a learned potential and then loosely by DFT, which in a few left the potential's cell as it was.", "In our tests the cohesive energies of 22 transition metals missed by 0.4 eV per atom on average, and a compound carries its elements' errors in proportion.", "The states at the Fermi level are averaged over about 0.1 eV.", "A label such as La1 counts that element's sites, in the structure's order.", "The formation energy is relative to double hcp La, fcc Pt and fcc Cu.", "Our list of phases has no other structure of this formula, so none was compared."], "values": {"formation_energy_eV_per_atom": -0.952, "energy_above_hull_meV_per_atom": 13, "cohesive_energy_eV_per_atom": 5.9, "band_gap_eV": 0.0, "states_at_fermi_level_per_eV_per_atom": 0.54, "unenhanced_sommerfeld_coefficient_mJ_per_K2_per_mol_of_atoms": 1.26, "density_g_per_cm3": 14.15, "volume_Å3_per_atom": 18.68, "magnetic_order": "none", "formation_energy_with_spin_orbit_eV_per_atom": -0.931, "band_gap_with_spin_orbit_eV": 0.0, "states_at_fermi_level_with_spin_orbit_per_eV_per_atom": 0.56, "dimensions_of_bonding": 3, "is_polar": false, "nearest_neighbours_Å": {"Pt–Cu": 2.59, "Pt–Pt": 2.72, "La–Pt": 3.15, "La–Cu": 3.17}, "neighbours": {"La1": "6 Cu at 3.17 Å, 12 Pt at 3.43 Å and 2 La at 3.60 Å", "La2": "12 Pt (6 at 3.15, 3 at 3.24 and 3 at 3.35 Å) and 4 La (3 at 3.47 and 1 at 3.60 Å)", "Pt1": "6 Pt at 2.76 Å and 6 La at 3.24 Å [icosahedron]", "Pt2": "2 Cu at 2.59 and 2.60 Å, 5 Pt (2 at 2.72 and 3 at 2.76 Å) and 5 La (2 at 3.15, 1 at 3.35 and 2 at 3.43 Å) [icosahedron]", "Cu": "6 Pt (3 at 2.59 and 3 at 2.60 Å), 3 La at 3.17 Å and 3 Cu at 3.17 Å"}, "lowest_mixture_of_other_formulas": [{"formula": "La7Pt16", "space_group": "I-42m", "share_of_atoms": 0.605, "formation_energy_eV_per_atom": -1.148, "structure_is_by_analogy": true}, {"formula": "LaPt2Cu3", "space_group": "Cmmm", "share_of_atoms": 0.21, "formation_energy_eV_per_atom": -0.632, "structure_is_by_analogy": true}, {"formula": "LaPt3Cu2", "space_group": "P6/mmm", "share_of_atoms": 0.184, "formation_energy_eV_per_atom": -0.747, "structure_is_by_analogy": true}], "energy_above_that_mixture_meV_per_atom": 13}, "structure": {"cell": {"a": 5.483, "c": 25.825}, "sites": [["La", "3a", 0, 0, 0], ["La", "6c", 0, 0, 0.1394], ["Pt", "3b", 0, 0, 0.5], ["Pt", "18h", 0.1656, 0.8344, 0.2538], ["Cu", "6c", 0, 0, 0.3333]], "relaxed_in": "r²SCAN", "before_relaxation": {"source": "a calculated one from the Alexandria database", "space_group": "R-3m", "cell": {"a": 5.514, "c": 26.08}, "sites": [["La", "3a", 0, 0, 0], ["La", "6c", 0, 0, 0.1393], ["Pt", "3b", 0, 0, 0.5], ["Pt", "18h", 0.1655, 0.8345, 0.2534], ["Cu", "6c", 0, 0, 0.3334]]}}, "notes_on_the_results": {"notes": ["The relaxed crystal is itself among the listed phases, one from Alexandria.", "No lower state came from starting with parallel spins."]}, "run_times": {"relaxation_and_ground_state": ["The learned potential PET-MAD, first guess at the structure, which DFT may not use (12 atoms): 11 s on 4 vCPUs (Intel Xeon).", "Our DFT code, r²SCAN single point, 5 runs (12 atoms): from 14 s (49 k-points, spin-polarised) to 28 s (500 k-points) on 4 vCPUs (AMD EPYC), summing to 1.7 min.", "Our DFT code, r²SCAN relaxation (12 atoms, 196 k-points, 5 steps): 19 s on 16 vCPUs (AMD EPYC).", "Our DFT code, r²SCAN single point with band energies (12 atoms, 196 k-points, bands at 98 k-points): 12 s on 16 vCPUs (AMD EPYC).", "Our DFT code, r²SCAN single point with density of states (12 atoms, 108 k-points, 864-point k-mesh for the density of states): 11 s on 16 vCPUs (AMD EPYC).", "Our DFT code, r²SCAN+SOC single point with density of states (12 atoms, 108 k-points, 864-point k-mesh for the density of states): 37 s on 16 vCPUs (AMD EPYC).", "Together these used 29 vCPU-minutes."]}}